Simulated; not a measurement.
{"material": "Cu(001) on TaN(10−10) (tungsten carbide structure)", "family": "metal films on conducting carbides and nitrides", "design": {"metal": "Cu(001)", "substrate": "theta-TaN(10-10)"}, "interface": "Cu(001) on TaN(10−10) (tungsten carbide structure)", "metal_structure": "fcc", "model": "A clean film on a clean face, at 0 K. It is strained to a common cell with at least six of its atoms to a layer, and never to a smaller one or a multiple of that, even where the two lattices match, so it usually meets the face at many different sites. The work of adhesion is the work to part them, or twice the metal's surface energy if that is less. The contact angle follows from it by the Young–Dupré equation.", "method": "r²SCAN+rVV10 with PAW at 450 eV, in the DFT code. The learned potential PET-MAD searched for the face's reconstruction and the film's placing, and DFT relaxed the lowest that it found, with the ceramic's lower half held and the film's outer layers rigid. There is no dipole correction. Each material's crystal and surface energy, and an insulator's band edges, were calculated once beforehand, and aren't among this design's timed runs.", "check_against_measurements": {"summary": "The work of adhesion was compared with published wetting, mostly read at second hand (Samsonov 1980, Xiao 1996, Nicholas 1998, Frage 2002, and others). Nearly all is of liquid drops, whose works were divided by 0.78, the median ratio of the liquids' measured tensions to the calculated surface energies. Only six pairs on these crystals were scored, too few for a verdict. Changes between Ag, Cu, Co and Ni on TiN were 0.89 J/m² off, against 1.68 for predicting none. The one change of substrate was 2.7 J/m² off, against a single doubtful angle for Co on ZrN, so the least change is supported only for a change of metal. On TiN and TiC, Ag, Cu, Co and Sn came out 0.5 to 1.2 J/m² too high. Pairs that reacted in the laboratory or were disputed were left out, though some are allowed here, such as Co on TiC. The angle was not scored, and the height is unchecked. Those six are all on the rock salt structure. Two that were found later, Cu on Mo₂C and Ag on Ti₂SnC, were missed by 0.1 and 0.2 J/m². The second was calculated to wet fully, so its value is just twice silver's surface energy. The other structures are unchecked, as are films of Sb, Bi and compounds.", "properties": {"work of adhesion": {"bar": "missed, with an error in a change of 1.30 J/m² where at most 0.45 was allowed, on 4 independent changes where 8 were needed", "least_change_taken_as_resolved": "1.5 J/m²"}}}, "work_of_adhesion_J_per_m2": 2.11, "work_to_part_J_per_m2": 2.11, "work_to_part_before_sides_relax_J_per_m2": 2.28, "work_to_part_by_PET_MAD_J_per_m2": 1.36, "given_back_as_sides_relax_J_per_m2": {"film": 0.09, "ceramic": 0.09}, "contact_angle_degrees": 88, "metal_surface_energy_J_per_m2": 2.02, "ceramic_surface_energy_mean_of_both_faces_J_per_m2": 2.44, "first_layer_above_highest_ceramic_atom_angstrom": 1.9, "first_layer_to_nearest_ceramic_atom": {"Cu–Ta": {"least_angstrom": 2.77, "mean_angstrom": 2.87, "film_atoms": 13, "film_atoms_near_the_least": 12, "near_means_within_angstrom": 0.35}, "Cu–N": {"least_angstrom": 1.93, "mean_angstrom": 2.2, "film_atoms": 13, "film_atoms_near_the_least": 9, "near_means_within_angstrom": 0.35}}, "in_the_top_angstrom_of_a_cell_of_the_bare_face": "1 N and 1 Ta", "area_angstrom2": 84.4, "film_principal_strains": [0.0205, 0.0032], "angle_as_laid_between_film_shortest_in_plane_bond_and_face_shortest_repeat_degrees": 38.4, "k_mesh": [3, 3, 1], "crystals": ["TaN is indexed in P-6m2, with a = 2.930 Å, c = 2.880 Å, as DFT relaxed it. It started from the Crystallography Open Database's entry 1538016, which PET-MAD relaxed first."], "structure_relaxed_by_PET_MAD": {"cell_angstrom": [[-2.93, -8.64, 0.0], [8.789, -2.88, 0.0], [0.0, 0.0, 26.919]], "elements": ["Ta", "Ta", "Ta", "Ta", "Ta", "Ta", "Ta", "Ta", "Ta", "Ta", "N", "N", "N", "N", "N", "N", "N", "N", "N", "N", "Ta", "Ta", "Ta", "Ta", "Ta", "Ta", "Ta", "Ta", "Ta", "Ta", "N", "N", "N", "N", "N", "N", "N", "N", "N", "N", "Ta", "Ta", "Ta", "Ta", "Ta", "Ta", "Ta", "Ta", "Ta", "Ta", "N", "N", "N", "N", "N", "N", "N", "N", "N", "N", "Ta", "Ta", "Ta", "Ta", "Ta", "Ta", "Ta", "Ta", "Ta", "Ta", "N", "N", "N", "N", "N", "N", "N", "N", "N", "N", "Cu", "Cu", "Cu", "Cu", "Cu", "Cu", "Cu", "Cu", "Cu", "Cu", "Cu", "Cu", "Cu", "Cu", "Cu", "Cu", "Cu", "Cu", "Cu", "Cu", "Cu", "Cu", "Cu", "Cu", "Cu", "Cu", "Cu", "Cu", "Cu", "Cu", "Cu", "Cu", "Cu", "Cu", "Cu", "Cu", "Cu", "Cu", "Cu", "Cu", "Cu", "Cu", "Cu", "Cu", "Cu", "Cu", "Cu", "Cu", "Cu", "Cu", "Cu", "Cu"], "positions_angstrom": [[4.371, -10.097, 5.958], [4.371, -1.457, 5.958], [1.441, -1.457, 5.958], [4.371, -7.217, 5.958], [1.441, -7.217, 5.958], [-1.488, -7.217, 5.958], [4.371, -4.337, 5.958], [1.441, -4.337, 5.958], [7.301, -7.217, 5.958], [7.301, -4.337, 5.958], [5.835, -8.658, 5.5], [2.905, -8.658, 5.5], [-0.025, -8.658, 5.5], [5.835, -5.778, 5.5], [2.905, -5.778, 5.5], [-0.025, -5.778, 5.5], [5.835, -2.898, 5.5], [2.905, -2.898, 5.5], [-0.025, -2.898, 5.5], [8.764, -2.898, 5.5], [5.86, -8.641, 8.303], [2.93, -8.641, 8.303], [0.0, -8.641, 8.303], [5.86, -5.761, 8.303], [2.93, -5.761, 8.303], [0.0, -5.761, 8.303], [5.86, -2.881, 8.303], [2.93, -2.881, 8.303], [0.0, -2.881, 8.303], [0.0, -0.001, 8.303], [4.395, -7.2, 9.175], [1.465, -7.2, 9.175], [-1.465, -7.2, 9.175], [4.395, -4.32, 9.175], [1.465, -4.32, 9.175], [-1.465, -4.32, 9.175], [4.395, -1.44, 9.175], [1.465, -1.44, 9.175], [7.325, -4.32, 9.175], [4.395, -10.08, 9.175], [4.399, -8.64, 10.856], [1.466, -8.642, 10.856], [-1.465, -8.641, 10.859], [4.398, -5.758, 10.859], [1.465, -5.757, 10.855], [-1.467, -5.758, 10.855], [4.397, -2.88, 10.861], [1.464, -2.879, 10.86], [7.324, -5.759, 10.863], [7.328, -2.88, 10.863], [5.857, -7.198, 11.71], [2.938, -7.2, 11.692], [-0.004, -7.201, 11.693], [5.859, -4.32, 11.707], [2.931, -4.316, 11.701], [-0.002, -4.315, 11.703], [2.936, -10.087, 11.705], [2.933, -1.444, 11.702], [0.004, -1.441, 11.706], [5.865, -10.083, 11.71], [5.861, -8.636, 13.444], [2.931, -8.627, 13.433], [0.008, -8.64, 13.437], [5.858, -5.753, 13.451], [2.918, -5.756, 13.434], [-0.001, -5.769, 13.43], [5.867, -2.872, 13.446], [2.931, -2.877, 13.444], [-0.006, -2.884, 13.445], [0.002, -0.001, 13.45], [4.357, -7.177, 14.158], [1.466, -7.205, 14.077], [-1.431, -7.214, 14.162], [4.378, -4.3, 14.154], [1.447, -4.352, 14.146], [-1.48, -4.33, 14.138], [4.42, -1.408, 14.162], [1.479, -1.456, 14.138], [7.325, -4.315, 14.103], [4.411, -10.055, 14.144], [6.362, -11.336, 16.24], [7.905, -13.292, 16.031], [1.265, -8.935, 15.981], [2.749, -10.9, 16.201], [4.35, -12.882, 16.048], [5.931, -14.846, 16.262], [7.443, -16.794, 15.984], [0.809, -12.498, 16.039], [2.351, -14.43, 16.23], [3.948, -16.355, 16.031], [8.324, -9.849, 16.001], [0.394, -15.937, 15.986], [4.774, -9.428, 16.03], [6.601, -9.511, 17.84], [8.236, -11.539, 17.85], [1.428, -7.117, 17.735], [2.991, -9.065, 17.841], [4.558, -11.11, 17.882], [6.162, -13.09, 17.902], [7.787, -15.094, 17.838], [0.928, -10.662, 17.828], [2.546, -12.653, 17.888], [4.126, -14.653, 17.898], [5.718, -16.705, 17.846], [0.476, -14.233, 17.846], [2.105, -16.254, 17.832], [6.381, -11.327, 19.639], [7.958, -13.321, 19.639], [1.197, -8.89, 19.639], [2.775, -10.884, 19.639], [4.352, -12.878, 19.639], [5.93, -14.872, 19.639], [7.508, -16.866, 19.639], [0.747, -12.435, 19.639], [2.324, -14.429, 19.639], [3.902, -16.422, 19.639], [8.409, -9.776, 19.639], [0.296, -15.979, 19.639], [4.803, -9.333, 19.639], [6.606, -9.555, 21.419], [8.184, -11.549, 21.419], [1.423, -7.118, 21.419], [3.0, -9.112, 21.419], [4.578, -11.106, 21.419], [6.156, -13.099, 21.419], [7.733, -15.093, 21.419], [0.972, -10.662, 21.419], [2.55, -12.656, 21.419], [4.127, -14.65, 21.419], [5.705, -16.644, 21.419], [0.521, -14.207, 21.419], [2.099, -16.201, 21.419]]}, "structure_relaxed_by_DFT": {"cell_angstrom": [[-2.93, -8.64, 0.0], [8.789, -2.88, 0.0], [0.0, 0.0, 26.919]], "elements": ["Ta", "Ta", "Ta", "Ta", "Ta", "Ta", "Ta", "Ta", "Ta", "Ta", "N", "N", "N", "N", "N", "N", "N", "N", "N", "N", "Ta", "Ta", "Ta", "Ta", "Ta", "Ta", "Ta", "Ta", "Ta", "Ta", "N", "N", "N", "N", "N", "N", "N", "N", "N", "N", "Ta", "Ta", "Ta", "Ta", "Ta", "Ta", "Ta", "Ta", "Ta", "Ta", "N", "N", "N", "N", "N", "N", "N", "N", "N", "N", "Ta", "Ta", "Ta", "Ta", "Ta", "Ta", "Ta", "Ta", "Ta", "Ta", "N", "N", "N", "N", "N", "N", "N", "N", "N", "N", "Cu", "Cu", "Cu", "Cu", "Cu", "Cu", "Cu", "Cu", "Cu", "Cu", "Cu", "Cu", "Cu", "Cu", "Cu", "Cu", "Cu", "Cu", "Cu", "Cu", "Cu", "Cu", "Cu", "Cu", "Cu", "Cu", "Cu", "Cu", "Cu", "Cu", "Cu", "Cu", "Cu", "Cu", "Cu", "Cu", "Cu", "Cu", "Cu", "Cu", "Cu", "Cu", "Cu", "Cu", "Cu", "Cu", "Cu", "Cu", "Cu", "Cu", "Cu", "Cu"], "positions_angstrom": [[4.371, -10.097, 5.958], [4.371, -1.457, 5.958], [1.441, -1.457, 5.958], [4.371, -7.217, 5.958], [1.441, -7.217, 5.958], [-1.488, -7.217, 5.958], [4.371, -4.337, 5.958], [1.441, -4.337, 5.958], [7.301, -7.217, 5.958], [7.301, -4.337, 5.958], [5.835, -8.658, 5.5], [2.905, -8.658, 5.5], [-0.025, -8.658, 5.5], [5.835, -5.778, 5.5], [2.905, -5.778, 5.5], [-0.025, -5.778, 5.5], [5.835, -2.898, 5.5], [2.905, -2.898, 5.5], [-0.025, -2.898, 5.5], [8.764, -2.898, 5.5], [5.86, -8.641, 8.303], [2.93, -8.641, 8.303], [0.0, -8.641, 8.303], [5.86, -5.761, 8.303], [2.93, -5.761, 8.303], [0.0, -5.761, 8.303], [5.86, -2.881, 8.303], [2.93, -2.881, 8.303], [0.0, -2.881, 8.303], [0.0, -0.001, 8.303], [4.395, -7.2, 9.175], [1.465, -7.2, 9.175], [-1.465, -7.2, 9.175], [4.395, -4.32, 9.175], [1.465, -4.32, 9.175], [-1.465, -4.32, 9.175], [4.395, -1.44, 9.175], [1.465, -1.44, 9.175], [7.325, -4.32, 9.175], [4.395, -10.08, 9.175], [4.396, -8.639, 10.855], [1.465, -8.639, 10.852], [-1.466, -8.639, 10.857], [4.395, -5.76, 10.857], [1.465, -5.76, 10.852], [-1.466, -5.76, 10.855], [4.395, -2.879, 10.858], [1.465, -2.88, 10.858], [7.323, -5.76, 10.86], [7.325, -2.88, 10.86], [5.855, -7.198, 11.705], [2.93, -7.2, 11.69], [-0.002, -7.199, 11.691], [5.856, -4.318, 11.705], [2.928, -4.318, 11.698], [-0.003, -4.319, 11.701], [2.932, -10.08, 11.701], [2.931, -1.44, 11.698], [0.002, -1.44, 11.704], [5.863, -10.079, 11.706], [5.858, -8.637, 13.416], [2.93, -8.633, 13.404], [-0.002, -8.64, 13.407], [5.857, -5.755, 13.424], [2.926, -5.758, 13.407], [-0.002, -5.765, 13.404], [5.86, -2.873, 13.421], [2.927, -2.878, 13.415], [-0.003, -2.884, 13.42], [-0.001, -0.001, 13.424], [4.362, -7.182, 14.097], [1.465, -7.206, 14.05], [-1.44, -7.211, 14.103], [4.377, -4.302, 14.097], [1.45, -4.346, 14.089], [-1.481, -4.33, 14.081], [4.41, -1.413, 14.103], [1.477, -1.455, 14.084], [7.323, -4.316, 14.051], [4.406, -10.06, 14.087], [6.368, -11.332, 16.149], [7.895, -13.277, 15.959], [1.266, -8.952, 15.896], [2.755, -10.895, 16.12], [4.36, -12.89, 15.983], [5.94, -14.863, 16.169], [7.454, -16.785, 15.908], [0.828, -12.522, 15.959], [2.352, -14.441, 16.141], [3.97, -16.345, 15.958], [8.322, -9.857, 15.92], [0.396, -15.935, 15.906], [4.755, -9.443, 15.954], [6.6, -9.515, 17.746], [8.242, -11.545, 17.754], [1.43, -7.122, 17.651], [2.992, -9.066, 17.746], [4.567, -11.118, 17.794], [6.161, -13.098, 17.803], [7.788, -15.091, 17.747], [0.934, -10.675, 17.736], [2.554, -12.659, 17.794], [4.13, -14.655, 17.803], [5.722, -16.712, 17.752], [0.477, -14.236, 17.752], [2.111, -16.258, 17.74], [6.385, -11.333, 19.526], [7.962, -13.327, 19.526], [1.201, -8.896, 19.526], [2.779, -10.89, 19.526], [4.356, -12.884, 19.526], [5.934, -14.878, 19.526], [7.511, -16.872, 19.526], [0.75, -12.441, 19.526], [2.328, -14.435, 19.526], [3.906, -16.429, 19.526], [8.413, -9.783, 19.526], [0.3, -15.986, 19.526], [4.807, -9.34, 19.526], [6.61, -9.561, 21.306], [8.188, -11.555, 21.306], [1.426, -7.124, 21.306], [3.004, -9.118, 21.306], [4.582, -11.112, 21.306], [6.159, -13.106, 21.306], [7.737, -15.1, 21.306], [0.976, -10.669, 21.306], [2.553, -12.663, 21.306], [4.131, -14.656, 21.306], [5.708, -16.65, 21.306], [0.525, -14.213, 21.306], [2.102, -16.207, 21.306]]}, "run_times": ["search of a film's placings with PET-MAD (132 atoms): 54 s on 16 vCPUs (Intel Xeon).", "r²SCAN+rVV10 relaxation of a slab, 5 runs (52 to 132 atoms): 55 to 434 s each on 16 vCPUs (AMD EPYC, Intel Xeon)."]}